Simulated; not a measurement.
{"formula": "Ba2Pr2Co4O11", "space_group": "P2/m", "property": "relaxed structure and formation energy", "method": {"name": "r²SCAN+U (U = 2.3 eV on Co)", "program": "our DFT code", "known_error": "On oxides and halides with a U in our tests, it missed measured formation enthalpies by 0.03 eV per atom and volumes by 1% on average. Its competing phases and elements may have used any of our builds. Put on one zero, their energies agreed within 0.13 meV per atom in nine of ten, but about one magnetic run in fifty ended in another state."}, "notes": ["A learned potential took the relaxation's first steps, and DFT finished it. No distortion of lower symmetry was looked for, except any that an order of spins or orbitals brings, so the crystal may be unstable against one.", "The hull is built from a list of measured and predicted phases of these elements, in the same method. Most of those were relaxed by a learned potential and then loosely by DFT, which in a few left the potential's cell as it was.", "The energies of the metals with a U, and of O₂, F₂ and Cl₂, each have a shift that is fitted to measured formation enthalpies.", "The states at the Fermi level are averaged over about 0.1 eV.", "A label such as Co1 counts that element's sites, in the structure's order.", "The formation energy is relative to bcc Ba, double hcp Pr, Co's fitted energy and O₂'s fitted energy.", "Pr is calculated as trivalent, with its 4f electrons held in the core, so their moment and levels are left out. Its PAW file is pslibrary's, regenerated with an added f projector that was set by agreement with VASP.", "Holding 4f in the core leaves false steps in formation energy from one lanthanide to the next. In our tests against measurement, and relative to La₂O₃, the sesquioxides in plain r²SCAN are bound too weakly by 0.4 eV for each Pr, 0.25 for Nd and 0.1 for Sm, and too strongly by up to 0.1 for Tb to Er and 0.2 for Tm. Gd's and Lu's, with 4f in the valence, are 0.15 and 0.2 too weak on that scale. The steps are smaller in alloys. The energy above the hull mostly cancels these steps. A frozen 4f shell overstates the lanthanides' contraction.", "r²SCAN+U can choose the wrong magnetic order, or give one to a crystal that really has none.", "With a U, an order of the d orbitals can distort a crystal far more than it really does."], "caution": "Some of these results are doubtful; see the notes after them.", "structure": {"cell": {"a": 7.7, "b": 3.946, "c": 7.895, "beta": 90.15}, "sites": [["Ba", "2m", 0.0002, 0, 0.7514], ["Pr", "2m", 0.4984, 0, 0.7692], ["Co", "2n", 0.2506, 0.5, 0.001], ["Co", "2n", 0.2519, 0.5, 0.4991], ["O", "1b", 0, 0.5, 0], ["O", "1e", 0.5, 0.5, 0], ["O", "1f", 0, 0.5, 0.5], ["O", "2m", 0.2671, 0, 0.9998], ["O", "2m", 0.3002, 0, 0.5009], ["O", "2n", 0.2917, 0.5, 0.7271], ["O", "2n", 0.2965, 0.5, 0.2736]], "relaxed_in": "r²SCAN+U (U = 2.3 eV on Co)", "before_relaxation": {"source": "a calculated one from the Open Quantum Materials Database", "space_group": "Pmmm", "cell": {"a": 3.919, "b": 7.687, "c": 7.865}, "sites": [["Ba", "2q", 0, 0, 0.2493], ["Pr", "2r", 0, 0.5, 0.231], ["Co", "2o", 0.5, 0.2513, 0], ["Co", "2p", 0.5, 0.2539, 0.5], ["O", "1b", 0.5, 0, 0], ["O", "1d", 0.5, 0, 0.5], ["O", "1f", 0.5, 0.5, 0], ["O", "2m", 0, 0.267, 0], ["O", "2n", 0, 0.3093, 0.5], ["O", "4v", 0.5, 0.2916, 0.2701]]}}, "values": {"formation_energy_eV_per_atom": -2.268, "energy_above_hull_meV_per_atom": 15, "band_gap_eV": 0.0, "states_at_fermi_level_per_eV_per_atom": 0.11, "unenhanced_sommerfeld_coefficient_mJ_per_K2_per_mol_of_atoms": 0.25, "density_g_per_cm3": 6.7, "volume_Å3_per_atom": 12.62, "magnetic_order_without_4f_moments": "antiferromagnetic", "kind_of_order_is_decided_in_this_method": true, "net_moment_without_4f_moments_μB_per_formula_unit": 0.0, "dimensions_of_bonding": 3, "is_polar": false, "nearest_neighbours_Å": {"Co–O": 1.81, "Pr–O": 2.55, "Ba–O": 2.78}, "neighbours": {"Ba": "12 O at 2.78 to 3.05 Å [BaO₁₂ cuboctahedron]", "Pr": "10 O at 2.55 to 2.69 Å", "Co1": "6 O at 1.92 to 2.19 Å [CoO₆ octahedron, uneven bonds, angles 81 to 99°]", "Co2": "5 O at 1.81 to 2.01 Å [CoO₅ square pyramid]", "O1 and O3": "2 Co at 1.93 to 1.94 Å (180° apart) and 4 Ba at 2.78 to 2.80 Å", "O2": "2 Co at 1.92 Å (180° apart) and 4 Pr at 2.69 Å", "O4 and O5": "2 Co at 1.98 to 2.01 Å (159 to 173° apart), 2 Pr at 2.55 to 2.64 Å and 2 Ba at 2.84 to 3.05 Å", "O6 and O7": "2 Co (1 at 1.81 to 1.83 and 1 at 2.18 to 2.19 Å) (160 to 162° apart), 2 Pr at 2.55 to 2.56 Å and 2 Ba at 2.99 to 3.02 Å"}, "shortest_distances_of_other_pairs_Å": {"Pr–Co": 3.3, "Ba–Co": 3.39, "Pr–Pr": 3.64, "Co–Co": 3.82, "Ba–Pr": 3.84, "Ba–Ba": 3.93}, "lowest_mixture_of_other_formulas": [{"formula": "PrCoO3", "space_group": "Pnma", "share_of_atoms": 0.526, "formation_energy_eV_per_atom": -2.485, "structure_is_from": "the Materials Project"}, {"formula": "Ba2Co2O5", "space_group": "P2_1", "share_of_atoms": 0.474, "formation_energy_eV_per_atom": -2.057, "structure_is_from": "our own calculations"}], "energy_above_that_mixture_meV_per_atom": 15}, "notes_on_the_results": {"notes": ["The crystal's structure is within 0.1 Å of space group Pmmm.", "The crystal's relaxation began in space group Pmmm with 19 atoms in the primitive cell, and didn't keep that symmetry.", "Through its 12 O, Ba shares faces with 4 Ba, 2 Pr and 8 Co, and corners with 4 Ba and 8 Pr. Through its 10 O, Pr shares faces with 2 Ba, 3 Pr and 4 Co, edges with 1 Pr and 4 Co, and corners with 8 Ba and 2 Pr. Through its 6 O, Co1 shares faces with 4 Ba and 4 Pr, and corners with 6 Co (Co–O–Co 160 to 180°). Through its 5 O, Co2 shares faces with 4 Ba, edges with 4 Pr, and corners with 5 Co (Co–O–Co 159 to 180°).", "Another structure of this formula, one from the Materials Project in space group I4/mmm, lies 9 meV per atom below the crystal. That structure has a formation energy of −2.277 eV per atom and 12.6 Å³ per atom, and is listed with 19 atoms in its primitive cell. On its own mesh of k-points, that structure's gap is 1.4 eV in r²SCAN+U (a full calculation may find another magnetic order, and a gap that differs by about 1 eV).", "Occupations of the d shells' natural orbitals, out of 1 for each spin, with U = 2.3 eV on Co: Co1, majority 1.00 × 3, 0.95, 0.82 and minority 0.99, 0.98, 0.22, 0.12, 0.11; Co2, majority 1.00 × 3, 0.98, 0.89 and minority 0.99, 0.44, 0.27, 0.23, 0.18.", "The electrons with a U may settle in several states, and this is the lowest that a search found in this cell. The orbitals with a U have less symmetry than the starting structure, and the atoms were free to follow.", "The crystal comes out as a metal with its U, which suits insulators: a U favours moments, and an order of charges or orbitals that would open a gap can be missed."]}, "run_times": {"relaxation_and_ground_state": ["The learned potential PET-OMat, first guess at the structure, which DFT may not use (19 atoms): 7 s on 4 vCPUs (Intel Xeon).", "Our DFT code, r²SCAN+U single point, 4 runs (19 atoms, 40 k-points, spin-polarised): 30 to 96 s each on 4 vCPUs (AMD EPYC), summing to 4.8 min.", "Our DFT code, r²SCAN+U single point, 42 runs: from 18 s (19 atoms, 108 k-points, light settings) to 10 min (38 atoms, 80 k-points, spin-polarised, light settings) on 16 vCPUs (AMD EPYC), summing to 1.7 h.", "Our DFT code, r²SCAN+U search for the lowest filling of the orbitals, 3 runs (spin-polarised, light settings): from 7.8 min (38 atoms, 6 k-points) to 14 min (19 atoms, 12 k-points) on 4 vCPUs (AMD EPYC), summing to 33 min.", "Our DFT code, r²SCAN+U relaxation, 8 runs (spin-polarised): from 2.2 min (19 atoms, 160 k-points, 7 steps) to 65 min (38 atoms, 200 k-points, 18 steps) on 16 vCPUs (AMD EPYC), summing to 2.5 h.", "Our DFT code, r²SCAN+U single point with band energies (38 atoms, 200 k-points, bands at 250 k-points, spin-polarised): 11 min on 16 vCPUs (AMD EPYC).", "Together these used 73 vCPU-hours."]}}